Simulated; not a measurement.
{"title": "Selective deposition: a molecule's loss from a full layer of BuNH₂ [butylamine] on bare W(110), by H₂O [water]", "notation": "A star marks what is bound to the surface. Where an atom or a bond is called the face's, it may be the layer's.", "scope": "Only a few sorts of loss were searched, and “the by-product” is whatever leaves the layer. The co-reactant has to react within the layer. Any that splits elsewhere on the metal and diffuses in is left out. No other isomer of what leaves was searched.", "series": [{"series": "Selective deposition: a molecule's loss from a layer of BuNH₂ [butylamine] on each surface, by H₂O [water]", "what_changes": "the surface"}, {"series": "Selective deposition: a molecule's loss from a layer of each inhibitor on bare W(110), by H₂O [water]", "what_changes": "the inhibitor"}, {"series": "Selective deposition: a molecule's loss from a layer of BuNH₂ [butylamine] on bare W(110), by each co-reactant", "what_changes": "the co-reactant"}], "method": {"slab": "The slab was cut from the bulk crystal, with 4 atomic layers. The lowest 2 are held at the bulk's places. Its pattern was then repeated in a wider cell. It carries a layer of C₄H₁₀N from BuNH₂, held by N–W bonds (BuNH₂ → C₄H₁₀N* + ½ H₂), with 9 in the cell, or 6.1 per nm². Learned potentials proposed that packing, and it's full by our own criterion. For each sort of loss up to three molecules were tried, from the half that the potential finds better held (or the nearest pairs, for a disulfide), and the easiest is given. A weaker one may go sooner, and the last ones later. For this record DFT relaxed all but the 42 held atoms of the slab's 219 (W₈₄C₃₆H₉₀N₉), in a periodic cell of 12.94 by 12.94 Å at 118° (1.48 nm²) that is 30 Å high.", "dft": "Plane-wave PAW DFT, with a cutoff of 540 eV (around which the plane waves fade out), a 2×2 mesh of k-points shifted from Γ by 0.5 and 0.5 of a step, Gaussian smearing of 0.2 eV and a dipole correction. Each gas is one molecule in a box, at the same cutoff. Structures were converged on r²SCAN+rVV10's own forces, to 0.03 eV/Å unless a doubt says otherwise, by our optimiser, in which a learned potential only chooses the next point. Each energy is then a single point with a search for lower electronic states, magnetic ones included. The values in optB88-vdW, rev-vdW-DF2 and RPBE are such single points on r²SCAN+rVV10's structures, and not those methods' own minima or saddles. RPBE has no dispersion term, so can put a state that dispersion binds, as it does a large adsorbed molecule, far too high.", "search_for_poses": "The bound state is the lowest unreacted one that the searches for reactions met, so only places near the reacting sites were tried.", "search_for_reactions": "The sorts of reaction were chosen by rule, from the molecule's groups and the face's sites. Each was searched with the potential PET-MAD (PET-MAD-S 1.6, learned from r²SCAN without spin), with D3(BJ) added, from many docked starts at a few sites of each kind, by climbing from half-made bonds and by driving them. DFT followed the likeliest paths of the likeliest sorts, going by their tops and by how firmly their products are held. A product is its own path's, where one was joined, and a lower one may lie at another site. A saddle has a negative curvature in DFT, and was followed down on both sides. No barrier was searched for between the gas, the bound state and a path's own start. A lower path, or another reaction altogether, may exist.", "warnings": "The optimiser's points go through the program's interface for dynamics, which can warn of a trajectory's energy whenever the search jumps to an unrelated structure. A real change of electronic state at a given structure shows against its single point, and is then listed as a doubt.", "states": "All of these are r²SCAN+rVV10's, unless a key names another method. An atom's number is its place in the cell, and a bonded neighbour is any atom within about 1.3 times the sum of the covalent radii, which at a saddle can be a mere contact. An imaginary wavenumber is from DFT's curvature along a direction that the optimiser's model gave, so its size is a lower limit. Where a molecule has no bound empty level, its LUMO is a state of its box. The dipole is the whole cell's, and is positive where its positive end is on top. Lists of vibrations hold the other atoms still, and so can give a smaller imaginary one. Positions are those of the molecule and the atoms that hold it, with the vacuum along +z."}, "known_errors": ["This method's transition states missed our check against measurements: r²SCAN+rVV10 put 18 of 19, mostly of small molecules on silicon and metals, lower against the gas than experiments do, and was off by 0.38 eV on average (76% of their mean size, or 3.7 decades in a rate at 250 °C), and rev-vdW-DF2 by 0.30 eV (59%). A second check judged r²SCAN+rVV10's mean errors by pass marks that we fixed beforehand. Its measurements are mostly of small molecules, and its desorptions mostly of weakly bound ones, near 200 K. The 55 free-energy barriers to desorption from metals were 22% off, mostly too high, which passes, but is no better than guessing one value for all (rev-vdW-DF2 was 30% off, mostly too low, and misses). Without Au and Ag r²SCAN+rVV10's error is 32%, which would miss. The 31 on bare oxides and graphite were 18% off, which passes (rev-vdW-DF2 was 29% off, and misses). The 20 prefactors of desorption were 1.5 decades off, mostly too high, which only just passes, but is no better than guessing one value for all. The 16 free-energy barriers to a first reaction on metals were 26% off, mostly too low, which misses (rev-vdW-DF2 was 26% off, mostly too low, and misses). The 14 free-energy barriers to a layer's decomposition on metals were 51% off, mostly too high, which misses, and is no better than guessing one value for all (rev-vdW-DF2 was 50% off, and misses). The worst was four times too high, in a perfect layer that left its fragments no free site, and 3 more layers gave no value. The 10 chances that a precursor reacts at a collision were 4.2 decades off, too high in 8, which misses, and is no better than guessing one value for all (rev-vdW-DF2 was 4.0 decades off, too high in 8, and misses). About half of those references are our estimates from the dose that saturates a face, whereas the calculation is for its best site. The 12 chances that H₂ or CH₄ reacts at a collision with a metal were 1.6 decades off, too high in 12, which passes (rev-vdW-DF2 was 1.0 decades off, too high in 10, and passes). The 43 full layers' densities were 27% off, which misses. On metals the outcome was right for 42 of 43 molecules that react on heating, and 18 of 27 that leave whole, which misses. Another 5 of its slowest cases hadn't ended. No rate was checked for a precursor of Mo, Ru or Hf, on a native oxide, or for any precursor on a layer.", "Outside the rates, energies are electronic ones, extrapolated to no smearing, with no zero-point, thermal or entropy terms and no spin–orbit coupling. They hold for this slab and coverage, and the slab's size wasn't varied for this case.", "The layer is one small, perfect patch, and its neighbours' rearranging adds noise to every energy. A molecule beside a gap, a step or an earlier loss may go much sooner. One that has made further bonds to the face or to its neighbours, which this layer leaves out, may go much later.", "These are calculated steps on ideal slabs, and no forecast of whether or where a film grows, even where the methods agree. A rule that we built on such steps called 22 of 50 published cases of selective deposition rightly (44%), where always saying “no selectivity” gets 25."], "doubts": ["Some of these results are doubtful; see the notes after them."], "binding": {"value": {"quantity": "adsorption energy, which is negative where it binds. With its sign turned it's the barrier to desorption, if none lies in the way of adsorption", "eV": {"r²SCAN+rVV10": -0.11, "optB88-vdW": -0.13, "rev-vdW-DF2": -0.1, "RPBE": 0.0}, "agreement": "The slab's 3 methods with dispersion agree on the sign, and span 0.03 eV, or 27% of r²SCAN+rVV10's value."}, "held_by": "no bond or hydrogen bond, going by distances", "shortest_distances_Å": {"its H to the face's H": 2.17}, "states": {"the surface alone": {"bonded_neighbours_Å": {"C160": "H167 1.09, H165 1.09, H166 1.09, C161 1.52", "H166": "C160 1.09"}, "bader_charges_e": {"C160": 0.04, "H166": -0.02}, "work_function_eV": 2.66, "dipole_e_Å": 1.97}, "the free molecule": {"bonded_neighbours_Å": {"O220": "H221 0.96, H222 0.96", "H221": "O220 0.96"}, "bader_charges_e": {"O220": -1.13, "H221": 0.57}, "homo_lumo_gap_eV": {"r²SCAN+rVV10": 7.22}}, "the bound molecule": {"bonded_neighbours_Å": {"C160": "H165 1.09, H166 1.09, H167 1.09, C161 1.52", "H166": "C160 1.09", "O220": "H222 0.96, H221 0.96", "H221": "O220 0.96"}, "bader_charges_e": {"C160": 0.03, "H166": -0.01, "O220": -1.15, "H221": 0.57, "sum over the atoms from the gas": 0.0}, "work_function_eV": 2.36, "dipole_e_Å": 2.22}}, "vibrations": {"method": "r²SCAN+rVV10, harmonic, with imaginary wavenumbers written as negative", "moving_atoms": "H2O", "zero_point_energy_less_the_reactants_eV": 0.02, "wavenumbers_per_cm": [3902, 3794, 1632, 147, 129, 72, 45, 28, -59]}, "positions_Å": "C160 5.58 0.14 19.27; C161 6.07 0.87 18.02; H165 4.54 -0.16 19.17; H166 6.16 -0.77 19.43; H167 5.67 0.77 20.16; O220 7.23 -1.75 21.63; H221 6.83 -0.89 21.49; H222 7.40 -1.79 22.57"}, "reactions": [{"sort": "the group's replacement by the co-reactant", "equation": "C₄H₁₀N* + H₂O → BuNH₂ + OH*", "outcome": "DFT joined no sound path from the reactants to the product. A further search near the proposed top found a saddle.", "values": [{"quantity": "barrier, from the bound molecule to the highest saddle", "eV": {"r²SCAN+rVV10": 0.59, "optB88-vdW": 0.66, "rev-vdW-DF2": 0.69, "RPBE": 1.22}, "agreement": "The slab's 3 methods with dispersion span 0.10 eV, or 17% of r²SCAN+rVV10's value."}, {"quantity": "energy of the highest saddle, from the reactants apart", "eV": {"r²SCAN+rVV10": 0.48, "optB88-vdW": 0.52, "rev-vdW-DF2": 0.59, "RPBE": 1.22}, "agreement": "The slab's 3 methods with dispersion agree on the sign, and span 0.11 eV, or 23% of r²SCAN+rVV10's value. RPBE, without dispersion, has the same sign as r²SCAN+rVV10."}, {"quantity": "reaction energy with the by-product in the gas, from the reactants apart", "eV": {"r²SCAN+rVV10": 0.2, "optB88-vdW": 0.33, "rev-vdW-DF2": 0.18, "RPBE": -1.36}, "agreement": "The slab's 3 methods with dispersion agree on the sign, and span 0.15 eV, or 75% of r²SCAN+rVV10's value. RPBE, without dispersion, has the opposite sign to r²SCAN+rVV10."}], "states": [{"state": "the saddle", "lengths_Å": {"H221–N179": 1.75, "O220–H221": 1.01, "O220–W70": 2.72, "N179–W65": 2.07, "N179–W70": 3.3}, "imaginary_wavenumber_per_cm": 130, "bonded_neighbours_Å": {"W65": "N179 2.07, 10 W at 2.68 to 3.27", "W70": "10 W at 2.59 to 3.17", "N179": "H189 1.02, C178 1.46, W65 2.07", "O220": "H222 0.97, H221 1.01, W75 2.40", "H221": "O220 1.01"}, "bader_charges_e": {"W65": 0.38, "W70": -0.01, "N179": -1.23, "O220": -1.24, "H221": 0.6}, "work_function_eV": 2.56, "dipole_e_Å": 2.05}, {"state": "the surface after the step", "is": "a minimum", "lengths_Å": {"O220–W71": 2.15}, "bonded_neighbours_Å": {"W65": "O220 2.27, 10 W at 2.61 to 3.18", "W70": "10 W at 2.63 to 3.15", "W71": "O220 2.15, 10 W at 2.60 to 3.17", "O220": "H222 0.97, W71 2.15, W65 2.27, W66 2.32"}, "bader_charges_e": {"W65": 0.14, "W70": -0.04, "W71": 0.2, "O220": -1.28}, "work_function_eV": 2.6, "dipole_e_Å": 2.01, "other_bonds_since_the_reactants": "W65–O220 and W66–O220 formed"}], "vibrations_at_its_top": {"method": "r²SCAN+rVV10, harmonic, with imaginary wavenumbers written as negative", "moving_atoms": "C4H12NO", "zero_point_energy_less_the_reactants_eV": 0.06, "wavenumbers_per_cm": [3669, 3477, 3093, 3085, 3081, 3038, 3015, 3014, 3004, 2998, 2927, 2735, 1567, 1496, 1489, 1487, 1477, 1464, 1411, 1394, 1368, 1340, 1322, 1294, 1277, 1221, 1136, 1103, 1080, 1061, 1003, 976, 943, 903, 809, 732, 690, 583, 539, 436, 331, 329, 278, 259, 245, 201, 186, 177, 163, 135, 117, 94, 77, -132]}, "positions_Å": {"the saddle": "W65 2.13 6.60 12.85; W70 4.66 7.69 12.51; W75 4.41 10.39 12.76; C175 0.76 7.20 19.60; C176 1.30 7.91 18.37; C177 1.34 7.03 17.13; C178 1.77 7.79 15.88; N179 2.44 6.99 14.86; H180 -0.26 6.84 19.43; H181 1.37 6.33 19.86; H182 0.73 7.86 20.47; H183 0.70 8.80 18.17; H184 2.32 8.28 18.57; H185 0.36 6.57 16.97; H186 2.04 6.20 17.31; H187 0.91 8.26 15.40; H188 2.41 8.62 16.22; H189 3.07 6.32 15.30; O220 4.19 9.12 14.78; H221 3.62 8.28 14.77; H222 5.09 8.89 15.05", "the surface after the step": "W65 2.07 6.54 12.63; W66 -0.59 8.13 12.75; W70 4.67 7.73 12.58; W71 2.00 9.28 12.57; O220 1.26 8.02 14.14; H222 1.50 8.07 15.07"}}], "rates": {"about": "Rates are by transition-state theory, from each named method's energies on r²SCAN+rVV10's structures, with a value for each temperature. The spread is the range of the methods' logarithms. rev-vdW-DF2 and optB88-vdW are close kin, so their agreement shows little. Gases are ideal, with their translation, rigid rotation, symmetry number and spin. Calculated vibrations are r²SCAN+rVV10's harmonic ones, of the whole molecule and of the surface's light atoms that it engages. A small imaginary one counts as real, and any under 50 cm⁻¹ is raised to that. Every site is taken to cover 0.2 nm², to match the calculated one, to ignore its neighbours and to trap each molecule that strikes it while it's empty. Desorption follows from that by detailed balance. “At once” marks a constant over kT/h, about 10¹³ s⁻¹, where this theory fails and no spread is given. A reaction's rate is how fast an unreacted site is converted for good, if that were its only reaction. A layer's group that leaves as a molecule counts as lost only once it's in the gas. The rate includes the wait for a molecule, so it can't exceed the collisions, and methods that all reach that limit may still differ on the barrier. Tunnelling, other conformers and a weakly bound molecule's free gliding are left out, so the spread isn't the whole error. These are single steps on an ideal face, and not rates of growth.", "celsius": [150, 250, 350, 450], "gas_pressure_Pa": 10, "log10_collisions_with_a_site_per_second": [4.8, 4.7, 4.7, 4.7], "the_whole_molecule": {"vibrations": "calculated", "entropy_of_adsorption_J_per_mol_K_at_250_C_and_1_bar": -80, "desorption": {"log10_prefactor_per_second_at_250_C": 12.7, "arrhenius_activation_energy_eV_at_250_C": {"r²SCAN+rVV10": 0.0, "optB88-vdW": 0.02}, "log10_rate_constant_per_second": {"r²SCAN+rVV10": [12.6, 12.7, 12.6, 12.6], "rev-vdW-DF2": [12.8, 12.8, 12.7, 12.7], "optB88-vdW": [12.4, 12.5, 12.5, 12.5], "spread": [0.4, 0.3, 0.2, 0.2]}}, "log10_share_of_sites_taken_if_it_did_not_react": {"r²SCAN+rVV10": [-7.9, -7.9, -8.0, -8.0], "rev-vdW-DF2": [-8.0, -8.0, -8.0, -8.0], "optB88-vdW": [-7.6, -7.7, -7.8, -7.8], "spread": [0.4, 0.3, 0.2, 0.2]}}, "reactions": [{"equation": "C₄H₁₀N* + H₂O → BuNH₂ + OH*", "vibrations": "calculated", "over_its_transition_state_from_the_bound_molecule": {"log10_prefactor_per_second_at_250_C": 9.7, "arrhenius_activation_energy_eV_at_250_C": {"r²SCAN+rVV10": 0.56, "rev-vdW-DF2": 0.66, "optB88-vdW": 0.63}, "log10_rate_constant_per_second": {"r²SCAN+rVV10": [3.0, 4.3, 5.2, 5.8], "rev-vdW-DF2": [1.8, 3.3, 4.3, 5.1], "optB88-vdW": [2.2, 3.7, 4.6, 5.3], "spread": [1.2, 1.0, 0.9, 0.7]}}, "log10_chance_that_a_colliding_molecule_reacts_before_it_leaves": {"r²SCAN+rVV10": [-9.6, -8.4, -7.5, -6.8], "rev-vdW-DF2": [-11.0, -9.4, -8.4, -7.6], "optB88-vdW": [-10.2, -8.8, -7.9, -7.2], "spread": [1.4, 1.0, 0.9, 0.8]}, "log10_rate_per_site_per_second": {"r²SCAN+rVV10": [-4.8, -3.6, -2.8, -2.2], "rev-vdW-DF2": [-6.2, -4.7, -3.7, -3.0], "optB88-vdW": [-5.4, -4.1, -3.2, -2.5], "spread": [1.4, 1.1, 0.9, 0.8]}}]}, "notes_on_the_results": {"doubts": ["The layer is crowded, in that its weakest molecule gains 0.7 eV less than a lone one in r²SCAN+rVV10. Any one molecule's loss can relieve that, so a fast loss may only thin the layer."]}, "run_times": ["r²SCAN+rVV10 relaxation, with the learned potential PET-MAD choosing the steps, 6 runs (206 to 222 atoms): 151 to 602 s each on 16 vCPUs (AMD EPYC, Intel Xeon).", "r²SCAN+rVV10 single point, with a search for lower electronic states, 7 runs (206 to 222 atoms): 991 to 1,889 s each on 16 vCPUs (AMD EPYC, Intel Xeon).", "r²SCAN+rVV10 relaxation of a molecule in the DFT code, with the learned potential PET-MAD choosing the steps, 2 runs (3 to 16 atoms): 14 to 32 s each on 8 vCPUs (AMD EPYC).", "r²SCAN+rVV10 single point of a molecule in the DFT code, with a search for lower electronic states, 2 runs (3 to 16 atoms): 15 to 30 s each on 8 vCPUs (AMD EPYC).", "search for the step's paths with the learned potential PET-MAD and D3(BJ) (222 atoms): 6,215 s on 32 vCPUs (AMD EPYC).", "r²SCAN+rVV10 search for saddles and their ends in the DFT code, with the learned potential PET-MAD choosing the steps (222 atoms): 54,056 s on 16 vCPUs (Intel Xeon).", "search for the lowest product with the learned potential PET-MAD and D3(BJ) (222 atoms): 627 s on 32 vCPUs (Intel Xeon).", "r²SCAN+rVV10 search near a path's top in the DFT code, with the learned potential PET-MAD choosing the steps (222 atoms): 4,795 s on 16 vCPUs (Intel Xeon).", "rev-vdW-DF2 single point, with a search for lower electronic states, 4 runs (206 to 222 atoms): 749 to 2,271 s each on 16 vCPUs (AMD EPYC, Intel Xeon).", "optB88-vdW single point, with a search for lower electronic states, 4 runs (206 to 222 atoms): 643 to 2,075 s each on 16 vCPUs (AMD EPYC, Intel Xeon).", "RPBE single point, with a search for lower electronic states, 4 runs (206 to 222 atoms): 554 to 1,680 s each on 16 vCPUs (AMD EPYC, Intel Xeon).", "anneals by molecular dynamics, and relaxations with a learned potential, and not DFT (206 atoms): 21 s on one shared H100.", "rev-vdW-DF2 single point of a molecule in the DFT code, with a search for lower electronic states, 2 runs (3 to 16 atoms): 9 to 41 s each on 8 vCPUs (AMD EPYC, Intel Xeon).", "optB88-vdW single point of a molecule in the DFT code, with a search for lower electronic states, 2 runs (3 to 16 atoms): 16 to 47 s each on 8 vCPUs (AMD EPYC, Intel Xeon).", "RPBE single point of a molecule in the DFT code, with a search for lower electronic states, 2 runs (3 to 16 atoms): 6 to 25 s each on 8 vCPUs (AMD EPYC, Intel Xeon).", "r²SCAN+rVV10 force constants by finite differences in the DFT code, 6 runs (206 to 222 atoms): 773 to 9,001 s each on 16 vCPUs (AMD EPYC, Intel Xeon).", "r²SCAN+rVV10 force constants by finite differences in the DFT code, 2 runs (3 to 16 atoms): 57 to 483 s each on 8 vCPUs (AMD EPYC)."]}